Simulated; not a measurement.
{"formula": "Cs2Mg3NpF12", "space_group": "R-3m", "property": "effective masses", "method": {"name": "r²SCAN without spin–orbit coupling or phonons, as the bare bands' conductivity masses, averaged over each edge's carriers at 300 K", "program": "The DFT code and BoltzTraP2 26.3.1"}, "notes": ["A carrier's mass is the harmonic mean over directions.", "The distance to the next band is the least at one k-point, among the states within 0.1 eV of the edge.", "The masses are averaged over magnetic domains.", "The moments are held in their order, which a real crystal may have lost at 300 K. Another order, even of nearly the same energy, can halve or double a heavy mass.", "Values are capped at 50 mₑ. A heavier mass is only rough, and the interpolation's noise can make it far too light.", "In reality an actinide's 5f bands are much changed by spin–orbit coupling and by correlation, which are left out, so the figures for any edge that is made of them are only a rough guide.", "The remaining notes are on the crystal's structure and ground state.", "A partly filled 5f shell has several states in r²SCAN, and a calculation can end in one that is up to 0.1 eV per atom above the lowest, with another gap and another ranking of the magnetic orders.", "The ground state's moments on neptunium are the spins alone, without the orbital moments that spin–orbit coupling brings. The real moments on neptunium, and their order, may be quite different, or they may vanish.", "r²SCAN puts the filled 5f levels of neptunium too high and the empty ones too low, so the real gap may be much wider than r²SCAN's, as it was by 1.5 to 2 eV in our tests of three dioxides.", "With spin–orbit coupling a gap in r²SCAN is usually too narrow, so it needn't be nearer the real one than the gap without.", "r²SCAN can choose the wrong magnetic order, or give one to a crystal that really has none."], "caution": "Some of these results are doubtful; see the notes after them.", "structure": {"cell": {"a": 7.423, "c": 18.601}, "sites": [["Cs", "6c", 0, 0, 0.3985], ["Mg", "9d", 0.5, 0, 0.5], ["Np", "3a", 0, 0, 0], ["F", "18h", 0.1261, 0.8739, 0.1694], ["F", "18h", 0.1489, 0.8511, 0.9437]], "relaxed_in": "r²SCAN", "starting_structure": "a calculated one from the Alexandria database"}, "values": {"electron_mass_mₑ": "over 50", "electron_masses_by_direction_mₑ": {"in the ab plane": "over 50", "along c": "over 50"}, "electron_density_of_states_mass_mₑ": 27, "effective_density_of_conduction_states_at_300_K_per_cm3": 3.5e+21, "distance_to_the_next_conduction_band_of_its_spin_eV": 0.07, "hole_mass_mₑ": "over 50", "hole_masses_by_direction_mₑ": {"in the ab plane": "over 50", "along c": "over 50"}, "hole_density_of_states_mass_mₑ": 24, "effective_density_of_valence_states_at_300_K_per_cm3": 2.9e+21, "distance_to_the_next_valence_band_of_its_spin_eV": 0.17}, "ground_state": {"method": "r²SCAN", "program": "dft", "energy_above_hull_meV_per_atom": 30, "magnetic_order": "antiferromagnetic", "kind_of_order_is_decided_in_this_method": false}, "notes_on_the_results": {"notes": ["Electrons: 5100 mₑ in the ab plane and 18000 along c, with a harmonic mean of 6700. Their density-of-states mass, with all bands and valleys, is 26.7 mₑ. At the edge's own wavevector, the next band of its spin lies 0.08 eV higher. Among the states within 0.1 eV of the edge, that vertical distance falls to about 0.07 eV.", "Holes: 5900 mₑ in the ab plane and 1900 along c, with a harmonic mean of 3500. Their density-of-states mass, with all bands and valleys, is 23.7 mₑ. At the edge's own wavevector, the next band of its spin lies 0.18 eV lower. Among the states within 0.1 eV of the edge, that vertical distance falls to about 0.17 eV.", "The gap of these bands, 1.98 eV, is well under HSE06's, 4.18, so their edges may be other states than the real ones, or have other shapes.", "The magnetic cell is twice as large as the crystal's primitive cell. That folds the bands, so the next band can be the same one, brought from another wavevector.", "The interpolation failed our checks on a uniform k-mesh of 98 points, so these masses are from one of 256, with any finer points near the band edges.", "A check of the slopes at some points suggests that the interpolation makes the electrons about 9% too heavy.", "The remaining notes are on the crystal's structure and ground state.", "The ground state's band edges weren't searched for again with spin–orbit coupling, so its gap with that may be too wide.", "Its orders lie further apart than couplings of spins could put them, mostly by their fillings of the 5f orbitals, so the order is in doubt."], "on_the_method": {"known_error": "We have no test on magnets or on bands as narrow as its electrons' and holes', whose masses depend strongly on the functional, and whose real carriers often hop as small polarons."}}, "run_times": {"this_property": ["r²SCAN single point with band energies, 9 runs (36 atoms, 64 k-points, spin-polarised): from 2.0 min (bands at 2 k-points) to 10 min (bands at 320 k-points) on 16 vCPUs (Intel Xeon), summing to 44 min.", "BoltzTraP2, band interpolation and Boltzmann transport, 2 runs (36 atoms, 14 bands): 3 s (78 irreducible k-points) and 4 s (32 irreducible k-points) on 4 vCPUs (AMD EPYC).", "Together these used 12 vCPU-hours."]}}